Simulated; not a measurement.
{"material": "amorphous Sb₅₅Ga₁₁Se₁₈Te₁₆", "nominal_atomic_percent": {"Ga": 11.0, "Sb": 55.0, "Se": 18.0, "Te": 16.0}, "how_its_cells_were_made": "A learned potential (a NEP) cooled 6 melts of about 100 atoms (starting temperature 1200 K) at 0.7 to 2.1 K/ps, under 0.3 GPa, and another, PET-MAD, annealed them. VASP, in r²SCAN+rVV10 without spin, then relaxed each glass's atoms and volume at 0 K. The melts were cooled under a load, which was chosen to bring six trial glasses near their measured densities. So fast a quench leaves more disorder than a real glass has, and the composition may really crystallise or unmix.", "cell": "Number 4 of 6. One cell's values scatter about the glass's.", "atoms_in_the_cell": {"Ga": 11, "Sb": 55, "Se": 18, "Te": 16}, "structure": {"method": "A learned potential's quench, last relaxed in r²SCAN+rVV10 by our DFT code.", "cubic_cell_side_angstrom": 14.646, "positions_angstrom": {"Ga": [[1.83, 11.96, 4.02], [14.18, 13.53, 1.15], [11.07, 0.99, 6.0], [4.24, 3.61, 7.81], [11.98, 4.17, 12.55], [1.96, 4.73, 4.85], [7.67, 2.96, 6.55], [2.32, 1.46, 10.12], [13.81, 9.21, 5.34], [1.4, 7.98, 3.7], [14.19, 4.68, 1.27]], "Sb": [[6.37, 12.75, 12.44], [2.26, 6.66, 13.84], [8.59, 3.26, 13.84], [13.62, 12.99, 11.61], [1.71, 12.31, 10.77], [0.91, 10.35, 8.78], [4.25, 7.32, 10.27], [11.76, 1.08, 14.44], [13.58, 10.25, 12.52], [11.12, 7.64, 1.25], [11.52, 3.44, 8.45], [1.67, 8.0, 11.35], [10.75, 11.14, 5.91], [6.36, 0.46, 3.49], [7.4, 10.28, 0.54], [12.25, 6.72, 9.24], [6.96, 6.31, 2.19], [5.59, 6.47, 5.75], [12.92, 9.63, 9.75], [7.29, 8.81, 8.66], [6.14, 11.84, 2.63], [7.23, 3.79, 11.37], [12.85, 4.12, 3.5], [10.88, 10.17, 13.52], [6.94, 0.62, 13.85], [14.52, 3.91, 11.64], [0.3, 5.63, 9.39], [8.64, 6.21, 10.6], [8.29, 7.68, 6.18], [11.71, 12.1, 8.57], [11.16, 6.61, 11.88], [7.98, 10.34, 5.27], [5.38, 5.5, 12.77], [2.62, 10.4, 12.73], [10.62, 13.04, 13.34], [4.61, 9.59, 3.56], [0.0, 1.53, 3.53], [8.87, 6.25, 0.06], [9.1, 0.83, 2.61], [11.01, 11.95, 2.67], [5.09, 9.99, 11.2], [4.77, 0.85, 1.1], [9.33, 9.5, 2.59], [5.51, 0.66, 11.34], [8.89, 13.09, 0.98], [2.34, 3.81, 13.23], [4.19, 11.35, 8.61], [7.31, 7.66, 12.72], [4.57, 8.54, 7.71], [14.4, 12.72, 7.62], [4.42, 1.25, 6.64], [14.34, 3.3, 7.65], [14.45, 0.3, 13.58], [8.88, 12.85, 11.01], [10.9, 6.21, 3.73]], "Se": [[2.25, 10.02, 2.49], [1.49, 14.01, 2.63], [9.53, 14.21, 4.87], [1.22, 3.03, 0.79], [10.18, 3.38, 6.09], [11.96, 3.73, 0.29], [6.49, 4.87, 7.75], [3.51, 3.52, 10.11], [2.98, 5.45, 6.91], [12.38, 0.13, 2.3], [11.7, 8.79, 6.45], [2.84, 14.61, 8.35], [2.56, 6.05, 2.95], [13.69, 8.1, 3.24], [2.23, 2.37, 4.71], [13.48, 0.88, 5.81], [1.36, 8.52, 6.06], [14.51, 1.7, 10.29]], "Te": [[7.02, 0.88, 7.91], [11.09, 0.54, 8.61], [14.11, 5.41, 5.64], [14.15, 6.77, 14.37], [5.17, 8.47, 0.78], [9.03, 4.33, 2.85], [4.24, 12.74, 0.75], [13.32, 11.05, 1.17], [4.01, 12.09, 5.36], [2.95, 0.37, 12.51], [6.08, 3.13, 4.44], [5.66, 4.28, 0.72], [13.99, 11.84, 4.95], [7.09, 11.65, 7.99], [10.42, 2.16, 11.78], [9.48, 10.07, 11.04]]}}, "density": {"method": "The volume that VASP's r²SCAN+rVV10 gave after the learned potential's quench.", "known_error": "It was about 4% under the measured density in 32 chalcogenide glasses and films.", "g_per_cm3": 5.78}, "thermal_conductivity": {"method": "Calculated by the harmonic theory of Allen and Feldman, in r²SCAN+rVV10 without spin, by our plane-wave PAW DFT code. That relaxed the cell's atoms again at its volume, to 0.003 eV/Å, and found its force constants by perturbation theory, at 420 eV and Γ. They were interpolated to 4×4×4 wavevectors. The long-ranged forces of the Born charges are left out in this cell, where the filled and empty levels at that k-point, which may be a defect's, lie within 0.5 eV, and the levels there are smeared by 0.05 eV. A mode's diffusivity sums its couplings to the others by the heat flux, and we gave that sum's delta function a Gaussian's standard deviation of 0.33 meV, which is four spacings of the lower half of the modes. The modes have Bose–Einstein statistics, and the structure is frozen at every temperature. Anharmonicity, the long free paths of sound waves, any electrons' heat and a film's interfaces are left out.", "known_error": "It usually reads low, and it failed its check on changes. For about 35 chalcogenide glasses and films at room temperature, it gave a median of about 0.75 of the measured value, and 0.6 to 1.15 for eight in ten. Most bulk selenides read about 0.7, as did Ge₂Sb₂Te₅, the best-measured film, while one laboratory's films and two Te-rich glasses mostly read high. It followed the changes among bulk Ge–Ga–Se glasses, but among like tellurides it did worse than assuming none. Other temperatures are unchecked, and many such glasses soften or crystallise below 600 K.", "at_300_k_w_per_m_k": 0.151, "along_x_y_and_z_at_300_k_w_per_m_k": [0.148, 0.159, 0.146], "by_temperature_w_per_m_k": {"100 K": 0.141, "150 K": 0.147, "200 K": 0.149, "250 K": 0.15, "300 K": 0.151, "400 K": 0.151, "500 K": 0.152, "600 K": 0.152}}, "notes_on_the_results": {"remarks": ["1 of the 6 melts showed Bragg peaks at first, and ended amorphous only when cooled again, faster."]}, "run_times": ["r²SCAN+rVV10 relaxation, perturbation theory and Allen–Feldman sums in our DFT code (100 atoms): 4,103 s on 16 vCPUs (AMD EPYC)."]}